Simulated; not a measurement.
{"formula": "Rb3Sm2HoTe6", "space_group": "C2/m", "property": "relaxed structure and formation energy", "method": {"name": "r²SCAN+rVV10", "program": "our DFT code"}, "notes": ["A learned potential took the relaxation's first steps, and DFT finished it. No distortion of lower symmetry was looked for, except any that an order of spins or orbitals brings, so the crystal may be unstable against one.", "The hull is built from a list of measured and predicted phases of these elements, in the same method. Most of those were relaxed by a learned potential and then loosely by DFT, which in a few left the potential's cell as it was.", "A label such as Rb1 counts that element's sites, in the structure's order.", "The formation energy is relative to bcc Rb, rhombohedral Sm, hcp Ho (taken without spin, though weak 5d moments would lower that metal by about 20 meV per atom in r²SCAN with 4f frozen) and trigonal Te.", "Our list of phases has no other structure of this formula, so none was compared.", "Sm and Ho are calculated as trivalent, with their 4f electrons held in the core, so those moments and levels are left out. Their PAW files are pslibrary's, regenerated with an added f projector that was set by agreement with VASP.", "Holding 4f in the core leaves false steps in formation energy from one lanthanide to the next. The energy above the hull mostly cancels these steps. A frozen 4f shell overstates the lanthanides' contraction. In our r²SCAN tests against measured cells, insulators' volumes were typically 2% too large with Pr or Nd and 1 to 2% too small with Dy to Tm, against 0.5% too large with Y, La or Lu. Sm's empty 4f level may really lie below the conduction band, and narrow the gap.", "The gap in r²SCAN+rVV10 is typically 20 to 30% too narrow, by our tests."], "structure": {"cell": {"a": 7.835, "b": 13.571, "c": 8.835, "beta": 107.2}, "sites": [["Rb", "2a", 0, 0, 0], ["Rb", "4g", 0, 0.3314, 0], ["Sm", "4h", 0, 0.1664, 0.5], ["Ho", "2d", 0, 0.5, 0.5], ["Te", "4i", 0.2407, 0, 0.7045], ["Te", "8j", 0.2316, 0.3362, 0.7036]], "relaxed_in": "r²SCAN+rVV10", "before_relaxation": {"source": "a calculated one from the Alexandria database", "space_group": "C2/m", "cell": {"a": 7.92, "b": 13.719, "c": 8.96, "beta": 107.14}, "sites": [["Rb", "2a", 0, 0, 0], ["Rb", "4g", 0, 0.3316, 0], ["Sm", "4h", 0, 0.1664, 0.5], ["Ho", "2d", 0, 0.5, 0.5], ["Te", "4i", 0.2397, 0, 0.7018], ["Te", "8j", 0.2309, 0.3361, 0.7011]]}}, "values": {"formation_energy_eV_per_atom": -1.658, "energy_above_hull_meV_per_atom": 1, "band_gap_eV": 1.55, "gap_is_direct": false, "least_direct_gap_eV": 2.13, "density_g_per_cm3": 5.51, "volume_Å3_per_atom": 37.39, "magnetic_order_without_4f_moments": "none", "dimensions_of_bonding": 3, "is_polar": false, "nearest_neighbours_Å": {"Ho–Te": 3.09, "Sm–Te": 3.15, "Rb–Te": 3.6}, "neighbours": {"Rb1": "6 Te (4 at 3.60 and 2 at 3.64 Å) [RbTe₆ octahedron, angles 76 to 104°]", "Rb2": "6 Te (2 at 3.60, 2 at 3.61 and 2 at 3.63 Å) [RbTe₆ octahedron, angles 76 to 103°]", "Sm": "6 Te at 3.15 Å [SmTe₆ octahedron, angles 86 to 93°]", "Ho": "6 Te at 3.09 Å [HoTe₆ octahedron]", "Te1": "1 Ho at 3.09 Å, 2 Sm at 3.15 Å and 3 Rb (2 at 3.61 and 1 at 3.64 Å)", "Te2": "1 Ho at 3.09 Å, 2 Sm at 3.15 Å and 3 Rb (2 at 3.60 and 1 at 3.63 Å)"}, "lowest_mixture_of_other_formulas": [{"formula": "RbSmTe2", "space_group": "R-3m", "share_of_atoms": 0.667, "formation_energy_eV_per_atom": -1.669, "structure_is_from": "the Materials Project"}, {"formula": "RbHoTe2", "space_group": "R-3m", "share_of_atoms": 0.333, "formation_energy_eV_per_atom": -1.641, "structure_is_by_analogy": true}], "energy_above_that_mixture_meV_per_atom": 1}, "notes_on_the_results": {"notes": ["Through its 6 Te, Sm shares edges with 3 Sm and 3 Ho. Through its 6 Te, Ho shares edges with 6 Sm. That count leaves out Rb.", "No moments survive from a start with parallel spins.", "The band gap is indirect, from Γ to the zone-boundary point k = (0, 1, 0). The least direct gap lies at a point near k = (0, 0.89, 0). The calculation leaves out spin–orbit coupling, which may narrow its gap. In our tests on 257 tellurides, it took 0.2 eV off the gap in the median, and up to 0.6. Here k is in the reciprocal axes of the conventional cell.", "A further run with spin–orbit coupling gave no result, since in it the electrons did not reach self-consistency."], "on_the_method": {"known_error": "On compounds with a large volume per atom in our tests, it missed measured formation enthalpies by 0.06 eV per atom and volumes by 1.7% on average. Its competing phases and elements may have used any of our builds. Put on one zero, their energies agreed within 0.13 meV per atom in nine of ten, but about one magnetic run in fifty ended in another state."}}, "run_times": {"relaxation_and_ground_state": ["The learned potential PET-OMat, first guess at the structure, which DFT may not use (12 atoms): 6 s on 4 vCPUs (Intel Xeon).", "Our DFT code, r²SCAN+rVV10 single point (12 atoms, 3×3×3 k-mesh, spin-polarised): 33 s on 4 vCPUs (Intel Xeon).", "Our DFT code, r²SCAN+rVV10 relaxation, 2 runs (12 atoms): 15 s (3×3×3 k-mesh, 5 steps) and 19 s (100 k-points, 2 steps) on 16 vCPUs (Intel Xeon).", "Our DFT code, r²SCAN+rVV10 single point with band energies, 3 runs (12 atoms, 3×3×3 k-mesh): from 11 s (bands at 24 k-points) to 20 s (bands at 66 k-points) on 16 vCPUs (Intel Xeon), summing to 44 s.", "Our DFT code, r²SCAN+rVV10 single point with band energies (12 atoms, 3×3×3 k-mesh, bands at 9 k-points): 38 s on 4 vCPUs (Intel Xeon)."]}}